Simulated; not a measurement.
{"formula": "Ni3Sn4", "space_group": "C2/m", "property": "the elastic constants, and the bulk, shear and Young's moduli", "method": {"name": "small strains, starting from the crystal as relaxed in AM05", "program": "VASP 6.6.1", "run_in": "AM05", "as_run": ["VASP strained the relaxed crystal, in AM05."], "in_general": "The cell is strained slightly along each independent direction, its atoms are relaxed, and the elastic constants are read from the stresses, in the ground state's own method and magnetic order. The moduli are Hill's means for a dense polycrystal at 0 K. They say how a perfect crystal gives at first, and nothing of when it yields or breaks. Our DFT code, VASP or ABINIT gives the forces and stresses, and our own scripts fit the constants to them. Outside our DFT code they also relax the atoms, and they correct VASP's stress for its cutoff."}, "notes": ["VASP strained the relaxed crystal, in AM05."], "values": {"bulk_modulus_in_GPa": 115, "shear_modulus_in_GPa": 56, "Young's_modulus_in_GPa": 144}, "structure": {"cell": {"a": 12.079, "b": 4.036, "c": 5.184, "beta": 105.49}, "sites": [["Ni", "2a", 0, 0, 0], ["Ni", "4i", 0.2156, 0, 0.336], ["Sn", "4i", 0.1713, 0, 0.8106], ["Sn", "4i", 0.4278, 0, 0.6875]], "relaxed_in": "AM05", "starting_structure": "a measured one from the Crystallography Open Database"}, "notes_on_the_results": {"notes": ["Elastic constants in GPa (atoms relaxed under strains of about 2%, x along a and y in the plane of a and b): C₁₁ = 204, C₁₂ = 75.4, C₁₃ = 71.6, C₂₂ = 175, C₂₃ = 90.8, C₃₃ = 189, C₄₄ = 70.0, C₅₅ = 58.4, C₆₆ = 51.3, C₁₅ = −25.4, C₂₅ = 7.0, C₃₅ = −6.5, C₄₆ = 11.3.", "A polycrystal, by Hill's mean: bulk modulus 115 GPa, shear modulus 55.9 GPa, Young's modulus 144 GPa, Poisson's ratio 0.29."]}, "run_times": {"this_calculation": ["The learned potential PET-OMat, finite-difference Hessian to precondition DFT's relaxation, 8 runs (7 atoms): 8 to 9 s each on 4 vCPUs (AMD EPYC), summing to 70 s.", "VASP, AM05 relaxation in a fixed cell for the elastic constants, 8 runs (7 atoms, 3,757 k-points): from 76 min (3 steps) to 6.1 h (5 steps) on 16 vCPUs, summing to 22 h.", "Together these used 348 vCPU-hours."]}}